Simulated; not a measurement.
{"formula": "BaCa2In6O12", "space_group": "P-6", "property": "piezoelectric response", "method": {"name": "r²SCAN, from the Berry phases and stresses of strained cells, the Born charges and the vibrations at Γ, at 0 K", "program": "dft", "known_error": "In our tests of r²SCAN on three crystals like wurtzite, d₃₃ was 2 to 20% from the measured one, and a soft crystal's coefficients, or those whose electrons' and atoms' parts largely cancel, can be much further off."}, "notes": ["The coefficients are the independent ones of one domain, in Voigt's notation, with x along a and y in the plane of a and b. e is for a held strain, and d for a free crystal. Both change sign in the inverted crystal.", "The remaining notes are on the crystal's structure and ground state.", "The gap in r²SCAN is typically 20 to 30% too narrow, by our tests."], "structure": {"cell": {"a": 9.907, "c": 3.249}, "sites": [["Ba", "1a", 0, 0, 0], ["Ca", "1c", "1/3", "2/3", 0], ["Ca", "1f", "2/3", "1/3", 0.5], ["In", "3j", 0.005, 0.353, 0], ["In", "3k", 0.3525, 0.3483, 0.5], ["O", "3j", 0.1126, 0.8019, 0], ["O", "3j", 0.5316, 0.3975, 0], ["O", "3k", 0.1304, 0.5285, 0.5], ["O", "3k", 0.2859, 0.1017, 0.5]], "relaxed_in": "r²SCAN", "starting_structure": "a calculated one from the Alexandria database"}, "values": {"largest_longitudinal_e_C_per_m2": 0.26, "largest_longitudinal_d_pC_per_N": 2.0, "largest_shear_d_pC_per_N": 4.0, "size_of_hydrostatic_d_pC_per_N": 0.0, "largest_longitudinal_g_mV_m_per_N": 13.9, "largest_thickness_coupling_k2_percent": 0.2, "largest_shear_thickness_coupling_k2_percent": 0.7, "largest_clamped_film_e31f_C_per_m2": 0.38, "largest_harvesting_figure_GPa": 0.97, "e_C_per_m2": {"e11": -0.06, "e22": 0.25}, "d_pC_per_N": {"d11": -0.4, "d22": 2.0}, "elastic_constants_GPa": {"C11": 234, "C12": 107, "C13": 94.5, "C33": 297, "C44": 59.6}}, "ground_state": {"method": "r²SCAN", "program": "dft", "energy_above_hull_meV_per_atom": 0, "magnetic_order": "none"}, "notes_on_the_results": {"notes": ["The longitudinal e is largest in size along (x, y, z) = (0.07, 1.00, 0.00), at +0.26 C/m². Of that, +0.02 comes from the electrons with the atoms held, and +0.24 from the atoms' shifts, to which the vibration at 126 cm⁻¹ (65% In, 19% Ca and 11% O, by kinetic energy) gives +0.14.", "A plate's most nearly longitudinal thickness vibration has a coupling k² of up to 0.2%, with the plate's normal along (x, y, z) = (0.07, 1.00, 0.00). Along it, the static permittivity with the cell held is 16.3, and the stiffness against stretching is 234 GPa. A shear thickness vibration's k² is up to 0.7%, with the normal along (x, y, z) = (0.56, 0.83, 0.00). Its motion is along (x, y, z) = (0.83, −0.56, 0.00), with an e of 0.26 C/m² in size and a stiffness at zero field of 63.7 GPa. The static permittivity along that normal is 16.3.", "In a film that its substrate holds in the plane, the transverse coefficient e₃₁,f, which is the charge on its faces for a stretch in the plane, is up to 0.38 C/m² in size, with the film's normal along (x, y, z) = (0.07, 1.00, 0.00). With that normal, e₃₁,f is −0.38 C/m² for a stretch along (x, y, z) = (1.00, −0.07, 0.00), against −0.10 for one across that. Of the −0.38, −0.04 comes from the electrons with the atoms held, and −0.34 from the atoms' shifts, to which the vibration at 126 cm⁻¹ (65% In, 19% Ca and 11% O, by kinetic energy) gives −0.20. The harvesting figure e₃₁,f²/ε is up to 0.97 GPa, with the normal along (x, y, z) = (0.07, 1.00, 0.00), where the film's relative permittivity is 16.4.", "In size, the largest longitudinal d is 2.0 pC/N, along (x, y, z) = (0.07, 1.00, 0.00). The largest voltage coefficient g of a plate with electrodes on its faces, which is d over the free crystal's permittivity, both along its normal, is 13.9 mV m/N, along (x, y, z) = (0.07, 1.00, 0.00). The largest shear coefficient of any cut is 4.0 pC/N in size, with the field along (x, y, z) = (0.56, 0.83, 0.00), and the shear in a plane that contains the field. The crystal isn't polar, so an equal pressure on all sides gives no polarisation."]}, "run_times": {"this_property": ["r²SCAN DFPT Γ-point phonons, permittivity and Born charges with their ground state (21 atoms, 81 k-points, further k-points of its own for the field's response): 3.1 min on 16 vCPUs (Intel Xeon).", "r²SCAN single point with Berry-phase polarisation, 3 runs (21 atoms, 72 k-points): 23 to 24 s each on 4 vCPUs (Intel Xeon), summing to 71 s.", "r²SCAN single point with Berry-phase polarisation, 2 runs (21 atoms, 72 k-points): 19 to 24 s each on 16 vCPUs (Intel Xeon).", "Together these used 67 vCPU-minutes."]}}